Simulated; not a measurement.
{"series": "Ions by the loss of SiH3 from Sn(SiH3)X, in the gas", "what_changes": "the ligand X", "about": "These values are gathered from the members' own records, and the series may have further members that aren't given here. A pair of members is compared in the methods that have both. The methods disagree on it if two put it in opposite orders, each by more than any stated margin, and it's otherwise too close to tell if one is within that margin. Signs are counted likewise. A percentage is null where the mean size is within the margin. Agreement between methods doesn't show that they're right.", "quantities": [{"quantity": "the threshold at 0 K of dissociative attachment, with the electron on what is lost, in eV", "methods_and_checks": ["A threshold is the least energy that an electron has to bring for the parts at rest, with no barrier or resonance calculated, and a negative one means that the step gives out energy. Single points in PySCF, in a triple-zeta basis with diffuse functions (quadruple zeta for CCSD(T)), on ωB97X-D3(BJ) structures, with a shared spin–orbit shift and, unless the value is vertical, zero-point energy. A member may never have been made. Each ion has the lowest form that any start reached. Other isomers weren't searched for, and may lie lower. Thresholds of attachment aren't checked against measurements."], "members": [{"member": "e⁻ + SnH(SiH3) → SnH + SiH3⁻ (X = H)", "ωB97M-V": 0.74, "PBE0-D3(BJ)": 0.85, "r²SCAN-D4": 0.77, "B2GP-PLYP-D3(BJ)": 0.95, "CCSD(T)": 0.78}, {"member": "e⁻ + SnMe(SiH3) → SnMe + SiH3⁻ (X = Me)", "ωB97M-V": 0.75, "PBE0-D3(BJ)": 0.85, "r²SCAN-D4": 0.78, "B2GP-PLYP-D3(BJ)": 0.96, "CCSD(T)": 0.8}, {"member": "e⁻ + Sn(SiH3)2 → Sn(SiH3) + SiH3⁻ (X = SiH3, silyl)", "ωB97M-V": 0.78, "PBE0-D3(BJ)": 0.88, "r²SCAN-D4": 0.8, "B2GP-PLYP-D3(BJ)": 0.99, "CCSD(T)": 0.82}], "agreement": {"margin": 0.05, "all methods": {"on_each_member's_sign": {"agree": 3, "disagree": 0}, "on_each_pair's_order": {"agree": 0, "disagree": 0, "too_close_to_tell": 3}}, "PBE0-D3(BJ) against ωB97M-V": {"on_each_member's_sign": {"agree": 3, "disagree": 0}, "on_each_pair's_order": {"agree": 0, "disagree": 0, "too_close_to_tell": 3}, "mean_difference": 0.103, "mean_absolute_difference_as_percent_of_the_mean_size": 13.7, "mean_absolute_difference_in_changes_between_members_as_percent_of_their_mean_size": null}, "r²SCAN-D4 against ωB97M-V": {"on_each_member's_sign": {"agree": 3, "disagree": 0}, "on_each_pair's_order": {"agree": 0, "disagree": 0, "too_close_to_tell": 3}, "mean_difference": 0.0267, "mean_absolute_difference_as_percent_of_the_mean_size": 3.5, "mean_absolute_difference_in_changes_between_members_as_percent_of_their_mean_size": null}, "B2GP-PLYP-D3(BJ) against ωB97M-V": {"on_each_member's_sign": {"agree": 3, "disagree": 0}, "on_each_pair's_order": {"agree": 0, "disagree": 0, "too_close_to_tell": 3}, "mean_difference": 0.21, "mean_absolute_difference_as_percent_of_the_mean_size": 27.8, "mean_absolute_difference_in_changes_between_members_as_percent_of_their_mean_size": null}, "CCSD(T) against ωB97M-V": {"on_each_member's_sign": {"agree": 3, "disagree": 0}, "on_each_pair's_order": {"agree": 0, "disagree": 0, "too_close_to_tell": 3}, "mean_difference": 0.0433, "mean_absolute_difference_as_percent_of_the_mean_size": 5.7, "mean_absolute_difference_in_changes_between_members_as_percent_of_their_mean_size": null}}}, {"quantity": "the threshold at 0 K of dissociative ionisation, in eV", "methods_and_checks": ["A threshold is the least energy that an electron has to bring for the parts at rest, with no barrier or resonance calculated, and a negative one means that the step gives out energy. Single points in PySCF, in a triple-zeta basis with diffuse functions (quadruple zeta for CCSD(T)), on ωB97X-D3(BJ) structures, with a shared spin–orbit shift and, unless the value is vertical, zero-point energy. A member may never have been made. Each ion has the lowest form that any start reached. Other isomers weren't searched for, and may lie lower. The check that follows covers only the members that are marked as within it. On 16 measured thresholds of dissociative ionisation (of halomethanes, three hydrides and three carbonyls), ωB97M-V is off by a mean of 0.25 eV (2.1%), which passes the limit of 3% that was set beforehand, as do its trends."], "members": [{"member": "e⁻ + SnH(SiH3) → SnH⁺ + SiH3 + 2 e⁻ (X = H)", "ωB97M-V": 9.46, "PBE0-D3(BJ)": 9.52, "r²SCAN-D4": 9.51, "B2GP-PLYP-D3(BJ)": 9.46, "CCSD(T)": 9.46}, {"member": "e⁻ + SnMe(SiH3) → SnMe⁺ + SiH3 + 2 e⁻ (X = Me)", "ωB97M-V": 8.92, "PBE0-D3(BJ)": 8.95, "r²SCAN-D4": 8.92, "B2GP-PLYP-D3(BJ)": 8.93, "CCSD(T)": 8.95}, {"member": "e⁻ + Sn(SiH3)2 → Sn(SiH3)⁺ + SiH3 + 2 e⁻ (X = SiH3, silyl)", "ωB97M-V": 9.33, "PBE0-D3(BJ)": 9.36, "r²SCAN-D4": 9.35, "B2GP-PLYP-D3(BJ)": 9.33, "CCSD(T)": 9.33}], "agreement": {"margin": 0.05, "all methods": {"on_each_member's_sign": {"agree": 3, "disagree": 0}, "on_each_pair's_order": {"agree": 3, "disagree": 0}}, "PBE0-D3(BJ) against ωB97M-V": {"on_each_member's_sign": {"agree": 3, "disagree": 0}, "on_each_pair's_order": {"agree": 3, "disagree": 0}, "mean_difference": 0.04, "mean_absolute_difference_as_percent_of_the_mean_size": 0.4, "mean_absolute_difference_in_changes_between_members_as_percent_of_their_mean_size": 5.6}, "r²SCAN-D4 against ωB97M-V": {"on_each_member's_sign": {"agree": 3, "disagree": 0}, "on_each_pair's_order": {"agree": 3, "disagree": 0}, "mean_difference": 0.0233, "mean_absolute_difference_as_percent_of_the_mean_size": 0.3, "mean_absolute_difference_in_changes_between_members_as_percent_of_their_mean_size": 9.3}, "B2GP-PLYP-D3(BJ) against ωB97M-V": {"on_each_member's_sign": {"agree": 3, "disagree": 0}, "on_each_pair's_order": {"agree": 3, "disagree": 0}, "mean_difference": 0.00333, "mean_absolute_difference_as_percent_of_the_mean_size": 0.0, "mean_absolute_difference_in_changes_between_members_as_percent_of_their_mean_size": 1.9}, "CCSD(T) against ωB97M-V": {"on_each_member's_sign": {"agree": 3, "disagree": 0}, "on_each_pair's_order": {"agree": 3, "disagree": 0}, "mean_difference": 0.01, "mean_absolute_difference_as_percent_of_the_mean_size": 0.1, "mean_absolute_difference_in_changes_between_members_as_percent_of_their_mean_size": 5.6}}}, {"quantity": "the threshold at 0 K of dissociative attachment, with the electron on what remains, in eV", "methods_and_checks": ["A threshold is the least energy that an electron has to bring for the parts at rest, with no barrier or resonance calculated, and a negative one means that the step gives out energy. Single points in PySCF, in a triple-zeta basis with diffuse functions (quadruple zeta for CCSD(T)), on ωB97X-D3(BJ) structures, with a shared spin–orbit shift and, unless the value is vertical, zero-point energy. A member may never have been made. Each ion has the lowest form that any start reached. Other isomers weren't searched for, and may lie lower. Thresholds of attachment aren't checked against measurements."], "members": [{"member": "e⁻ + SnH(SiH3) → SnH⁻ + SiH3 (X = H)", "ωB97M-V": 1.11, "PBE0-D3(BJ)": 0.95, "r²SCAN-D4": 0.73, "B2GP-PLYP-D3(BJ)": 1.11, "CCSD(T)": 0.98}, {"member": "e⁻ + SnMe(SiH3) → SnMe⁻ + SiH3 (X = Me)", "ωB97M-V": 1.38, "PBE0-D3(BJ)": 1.23, "r²SCAN-D4": 1.01, "B2GP-PLYP-D3(BJ)": 1.37, "CCSD(T)": 1.25}, {"member": "e⁻ + Sn(SiH3)2 → Sn(SiH3)⁻ + SiH3 (X = SiH3, silyl)", "ωB97M-V": 0.73, "PBE0-D3(BJ)": 0.61, "r²SCAN-D4": 0.37, "B2GP-PLYP-D3(BJ)": 0.76, "CCSD(T)": 0.61}], "agreement": {"margin": 0.05, "all methods": {"on_each_member's_sign": {"agree": 3, "disagree": 0}, "on_each_pair's_order": {"agree": 3, "disagree": 0}}, "PBE0-D3(BJ) against ωB97M-V": {"on_each_member's_sign": {"agree": 3, "disagree": 0}, "on_each_pair's_order": {"agree": 3, "disagree": 0}, "mean_difference": -0.143, "mean_absolute_difference_as_percent_of_the_mean_size": 13.4, "mean_absolute_difference_in_changes_between_members_as_percent_of_their_mean_size": 6.2}, "r²SCAN-D4 against ωB97M-V": {"on_each_member's_sign": {"agree": 3, "disagree": 0}, "on_each_pair's_order": {"agree": 3, "disagree": 0}, "mean_difference": -0.37, "mean_absolute_difference_as_percent_of_the_mean_size": 34.5, "mean_absolute_difference_in_changes_between_members_as_percent_of_their_mean_size": 3.1}, "B2GP-PLYP-D3(BJ) against ωB97M-V": {"on_each_member's_sign": {"agree": 3, "disagree": 0}, "on_each_pair's_order": {"agree": 3, "disagree": 0}, "mean_difference": 0.00667, "mean_absolute_difference_as_percent_of_the_mean_size": 1.2, "mean_absolute_difference_in_changes_between_members_as_percent_of_their_mean_size": 6.2}, "CCSD(T) against ωB97M-V": {"on_each_member's_sign": {"agree": 3, "disagree": 0}, "on_each_pair's_order": {"agree": 3, "disagree": 0}, "mean_difference": -0.127, "mean_absolute_difference_as_percent_of_the_mean_size": 11.8, "mean_absolute_difference_in_changes_between_members_as_percent_of_their_mean_size": 1.5}}}]}